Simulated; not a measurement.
{"formula": "K5InMo4O16", "space_group": "C2/c", "property": "band gap", "method": {"name": "HSE06, without phonons or spin–orbit coupling, but for the values that name the coupling", "program": "dft"}, "notes": ["Coordinates of k are in the reciprocal axes of the conventional cell.", "The remaining notes are on the crystal's structure and ground state.", "A measured crystal that otherwise matches it is reported with a distortion to a lower symmetry, which the calculated one lacks."], "values": {"band_gap_eV": 5.05, "gap_type": "direct", "valence_top_at": "zone-boundary point k = (1, 0, 0)", "conduction_bottom_at": "zone-boundary point k = (1, 0, 0)", "least_direct_gap_eV": 5.05, "band_gap_with_spin_orbit_eV": 5.05}, "structure": {"cell": {"a": 14.614, "b": 12.091, "c": 10.491, "beta": 113.82}, "sites": [["K", "4e", 0, 0.1082, 0.25], ["K", "8f", 0.2067, 0.3706, 0.5704], ["K", "8f", 0.2191, 0.099, 0.0646], ["In", "4e", 0, 0.6143, 0.25], ["Mo", "8f", 0.088, 0.3666, 0.1342], ["Mo", "8f", 0.1034, 0.1344, 0.659], ["O", "8f", 0.0213, 0.0943, 0.9198], ["O", "8f", 0.0294, 0.3147, 0.4], ["O", "8f", 0.0948, 0.3997, 0.9703], ["O", "8f", 0.1062, 0.4919, 0.2347], ["O", "8f", 0.1074, 0.272, 0.7341], ["O", "8f", 0.1548, 0.1327, 0.534], ["O", "8f", 0.1701, 0.0345, 0.7856], ["O", "8f", 0.1747, 0.2633, 0.2196]], "relaxed_in": "r²SCAN", "starting_structure": "a measured one from the Crystallography Open Database"}, "ground_state": {"method": "r²SCAN", "program": "dft", "energy_above_hull_meV_per_atom": 0, "band_gap_eV": 3.99, "magnetic_order": "none"}, "notes_on_the_results": {"notes": ["Spin–orbit coupling doesn't change the gap in r²SCAN on this structure, and so is taken not to change HSE06's.", "The remaining notes are on the crystal's structure and ground state.", "The crystal's relaxation began in space group Cc with 52 atoms in the primitive cell, and ended within 0.03 Å of the higher symmetry of space group C2/c."], "on_the_method": {"known_error": "In our tests on 35 oxides of early transition metals to which it gave over 4 eV, HSE06's gap was always wider than the measured one, mostly an edge of absorption, by 1.0 eV on average."}}, "run_times": {"this_property": ["HSE06 single point with band energies (52 atoms, 9 k-points, bands at 6 k-points): 2.1 min on 32 vCPUs (Intel Xeon).", "r²SCAN+SOC single point with band energies (52 atoms, 12 k-points, with a search for the band edges over many further k-points): 78 s on 16 vCPUs (AMD EPYC).", "Together these used 89 vCPU-minutes.", "Of these, the runs added for a study of the band edges with spin–orbit coupling (methods run: r²SCAN+SOC) used 21 vCPU-minutes.", "A calculation may also rest on runs that weren't added for it."]}}